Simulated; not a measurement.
{"subject": "A step of wet etching: the Si–O bond of SiH(OSiH₃)₂–OSiH₃, attacked in water by HF₂⁻, with 3 further water molecules", "context": "The cluster is a free molecule that stands for one site of hydrogen silsesquioxane, with no lattice to hold it. The etchant is met in buffered and dilute HF. Clusters and etchants are crossed systematically, so this needn't be a workable etch, and one step's rate isn't a film's etch rate.", "cluster_smiles": "[SiH3]O[SiH:1](O[SiH3])[O:2][SiH3]", "etchant_smiles": "[F-:3].F", "numbered_atoms": "1 is the centre, 2 leaves it, and 3 or an atom like it attacks. Protons on N, O, S and halogens are free to move, so the names are of the starting forms.", "total_charge": -1, "method": {"search": "A learned potential (OrbMol-v2), with a correction for the solvent that we fitted to DFT, searched at random for the complexes, intermediates and saddles, with protons passing directly or by way of the other molecules. It kept only paths on which the named etchant breaks the named bond, though a water may bind the centre too, and which leave the cluster's other bonds whole. So an attack by another of the molecules, on another bond or on a capping group may be faster. Most of that search ran on a quicker network that we taught to copy the potential, which then refined the lowest. All structures are closed shells, so no path by way of radicals, or of the solid's own electrons and holes, was searched.", "structures_and_vibrations": "B3LYP-D4 in PySCF, in a C-PCM continuum of water with SMD's radii (but at least 2 Å for metals), then converged the lowest candidates, followed each saddle downhill to both its ends by relaxations in short steps, and gave the vibrations, by differences of its forces. Its basis is def2-SVP on H to F, and def2-TZVP on heavier atoms without the main groups' f functions, with diffuse functions on N, chalcogens and halogens. Every structure, vibration and energy here is from DFT or beyond. ", "energies": "Final energies are single points by PySCF, in the def2-TZVPD basis with density fitting, in SMD's continuum of water at 25 °C, with SMD18's radii for Br and I and at least 2 Å for each metal. Elements past Kr have def2's scalar-relativistic core potentials, and there is no other relativity, no spin–orbit coupling and no counterpoise correction. The second continuum is C-PCM, with 1.2 times the van der Waals radii (1.32 Å for H, and at least 2.4 Å for metals) and no surface tensions. The values in a vacuum are on the same structures. There most ions with two or more negative charges don't bind their last electrons, which only the basis holds in. CCSD(T) is a composite estimate of its basis limit in a vacuum, with ωB97M-V's solvation energy added: Hartree–Fock in quadruple zeta, MP2's correlation extrapolated from triple and quadruple zeta (both by PySCF), and Psi4's DLPNO-CCSD(T) less its local MP2 in triple zeta, with its normal cut-offs, but for a tight one on pairs and looser ones on triples. The bases are jun-cc-pV(n+d)Z for H, B to F and Al to Cl, cc-pwCVnZ for the d block, and aug-cc-pwCVnZ less its highest diffuse shell for the heavier p block, with core potentials from Cu on. The d block's outer cores and the heavier p block's d shells are correlated, and other cores are frozen. On 14 small reactions of ours, the local approximation was 0.014 eV (0.6% of their mean size) from canonical CCSD(T) on average, and at most 0.04 eV (3%), and bound every complex a little too weakly.", "charges_and_bond_orders": "Charges, Wiberg's bond orders (both in intrinsic atomic orbitals) and frontier levels are ωB97M-V's in SMD. Atoms are numbered by their lines in that point's own structure, and angles are in degrees.", "free_energies": "A free energy adds to each method's energy the zero-point and thermal terms of a rigid rotor and harmonic oscillator, with Grimme's free-rotor entropy for soft modes, at 1 mol/L. Each state is the lowest arrangement that was found for it, with no symmetry number or entropy of conformers, so values are for one bond. Changes of conformer and of hydrogen bonds, the moves of protons away from an intermediate's centre or within the reactants' and products' complexes, and a metal's uptake of water are all taken to be fast.", "barriers_and_rates": "The barrier is the largest rise in free energy along the path, from the separate reactants, their complex, or any intermediate that is reached before that rise's top. B3LYP-D4, with estimated thermal terms, judges which minima off the path are so reached. But where such a minimum seemed deep enough to raise the barrier, and its way in lay within about 30 kJ/mol of that top, ωB97M-V at 25 °C settles it for all methods. Every method's barrier is along the path that is lowest by ωB97M-V, which needn't be its own lowest. Rates are Eyring's, with no tunnelling or recrossing. The continuum is that of pure water at 25 °C at every temperature, which is a rough stand-in for a hot or concentrated bath, and its own entropy is counted in the energy. Bringing molecules together costs a gas's entropy here, so a barrier from the separate reactants probably grows too fast with temperature, by roughly 15 kJ/mol in 100 K, and these rates give no reliable activation energy."}, "known_errors": "These calculations missed their check against measurements, in every method. On 31 measured rates of molecules in water, ωB97M-V's barriers are 13 kJ/mol (17%) off on average, which is over a hundredfold in rate. It orders 49 of 53 clearly different pairs of molecules' rates rightly, but its differences are about as far off as the measured ones are large. Against 19 etch rates of Si, Ge and their compounds, each taken as one site's barrier, it's 27 kJ/mol (30%) off, and orders only 16 of 21 clear pairs rightly, so it doesn't predict selectivities. Its 22 activation energies are 30 kJ/mol (51%) too low on average. No molecule tested an oxidation, fluoride's attack on Si, or any bond of Si or Ge but Si–O, and nothing tested HfO₂, ZrO₂, a low-k film or any III–V compound but AlN. For Si–O bonds, ωB97M-V's barriers are 13 kJ/mol (19%) too high on average for four methylsiloxanes with H₃O⁺ and OH⁻, but 30 (30%) too low against six etch rates of silica. In our own tests, three new searches in place of the one, with an earlier and less thorough way of following them up, moved 102 barriers by 4 kJ/mol (6%) on average, 13 of them by over 10, and by at most 26. Converging and vibrating the structures again in a triple-zeta basis on every atom moved 21 smaller cases' barriers by 1.2 kJ/mol (1.4%) on average, and by at most 4. The forces leave out the grid's response. Adding it, on a finer grid, moved 34 structures' free energies by 0.3 kJ/mol on average (0.4% of a typical barrier), and by at most 3.", "separate_reactants": {"about": "The zero of every level is the cluster alone at 1 mol/L, and the etchant together with its waters at 1 mol/L, each in the continuum. The etchant's waters are arranged as in a further search, for forms with fewer hydrogen bonds, whose softer vibrations lower the free energy. ", "cluster": {"centre": "Si3", "centre's_charge": 1.69, "centre's_neighbours": [{"atoms": "Si3–O6", "group": "O(Si), which leaves", "length_ang": 1.628, "bond_order": 0.73, "charge": -1.02, "hydrogen_bonds_accepted": 0}, {"atoms": "Si3–O2", "group": "O(Si)", "length_ang": 1.627, "bond_order": 0.73, "charge": -1.02, "hydrogen_bonds_accepted": 0, "angle_from_the_leaving_atom": 110}, {"atoms": "Si3–O4", "group": "O(Si)", "length_ang": 1.628, "bond_order": 0.73, "charge": -1.02, "hydrogen_bonds_accepted": 0, "angle_from_the_leaving_atom": 110}, {"atoms": "Si3–H11", "group": "H", "length_ang": 1.463, "bond_order": 0.85, "charge": -0.19, "angle_from_the_leaving_atom": 109}], "highest_filled_eV": -10.949, "lowest_empty_eV": 0.882}, "etchant_with_its_waters": {"molecules": "HF₂⁻ + 3 H₂O", "highest_filled_eV": -11.33, "imaginary_modes_counted_as_real_per_cm": ["52i"]}}, "mechanism": "associative: the centre takes a new group, and the bond breaks afterwards", "lowest_path_found": [{"point": "the reactants' complex", "molecules": "Si₄H₁₀O₃ + HF₂⁻ + 3 H₂O", "free_energy_at_25_C_kJ_per_mol": {"ωB97M-V": 49.4, "PBE0-D3(BJ)": 48.6, "r²SCAN-D4": 41.0, "LC-ωPBE-D3(BJ)": 54.0, "ωB97M-V in C-PCM": 48.2}, "energy_without_thermal_terms_by_ωB97M-V_kJ_per_mol": -29.2, "centre": "Si3", "centre's_charge": 1.69, "centre's_neighbours": [{"atoms": "Si3–O6", "group": "O(Si), which leaves", "length_ang": 1.633, "bond_order": 0.72, "charge": -1.01, "hydrogen_bonds_accepted": 1}, {"atoms": "Si3–O2", "group": "O(Si)", "length_ang": 1.635, "bond_order": 0.72, "charge": -1.01, "hydrogen_bonds_accepted": 1, "angle_from_the_leaving_atom": 107}, {"atoms": "Si3–O4", "group": "O(Si)", "length_ang": 1.613, "bond_order": 0.76, "charge": -1.01, "hydrogen_bonds_accepted": 0, "angle_from_the_leaving_atom": 108}, {"atoms": "Si3–H16", "group": "H", "length_ang": 1.469, "bond_order": 0.83, "charge": -0.2, "angle_from_the_leaving_atom": 111}]}, {"point": "held point 1", "what": "No clearly lower saddle was found for this part, in which Si3–F8 forms. So B3LYP-D4 held that bond at a series of lengths, and relaxed each structure from its neighbour, starting from an arrangement that the learned potential had searched for. This is that scan's highest point.", "scan's_lengths_ang": [1.82, 1.95, 2.11, 2.27, 2.43], "scan's_B3LYP-D4_energies_above_a_minimum_with_the_bond_whole_kJ_per_mol": [11.5, 8.9, 8.7, 7.6, 5.6], "free_energy_at_25_C_kJ_per_mol": {"ωB97M-V": 51.1, "PBE0-D3(BJ)": 57.6, "r²SCAN-D4": 47.7, "LC-ωPBE-D3(BJ)": 61.6, "ωB97M-V in C-PCM": 50.0}, "energy_without_thermal_terms_by_ωB97M-V_kJ_per_mol": -33.3, "centre": "Si3", "centre's_charge": 1.64, "centre's_neighbours": [{"atoms": "Si3–O6", "group": "O(Si), which leaves", "length_ang": 1.745, "bond_order": 0.56, "charge": -1.01, "hydrogen_bonds_accepted": 1}, {"atoms": "Si3–O2", "group": "O(Si)", "length_ang": 1.679, "bond_order": 0.66, "charge": -1.0, "hydrogen_bonds_accepted": 1, "angle_from_the_leaving_atom": 94}, {"atoms": "Si3–O4", "group": "O(Si)", "length_ang": 1.664, "bond_order": 0.69, "charge": -1.01, "hydrogen_bonds_accepted": 0, "angle_from_the_leaving_atom": 94}, {"atoms": "Si3–F8", "group": "F", "length_ang": 1.825, "bond_order": 0.37, "charge": -0.58, "hydrogen_bonds_accepted": 1, "angle_from_the_leaving_atom": 177}, {"atoms": "Si3–H16", "group": "H", "length_ang": 1.474, "bond_order": 0.82, "charge": -0.23, "angle_from_the_leaving_atom": 92}]}, {"point": "intermediate 1", "what": "an adduct", "molecules": "Si₄H₁₀O₃F⁻ + HF + 3 H₂O", "free_energy_at_25_C_kJ_per_mol": {"ωB97M-V": 47.9, "PBE0-D3(BJ)": 51.7, "r²SCAN-D4": 40.1, "LC-ωPBE-D3(BJ)": 56.1, "ωB97M-V in C-PCM": 47.3}, "energy_without_thermal_terms_by_ωB97M-V_kJ_per_mol": -41.3, "centre": "Si3", "centre's_charge": 1.63, "centre's_neighbours": [{"atoms": "Si3–O6", "group": "O(Si), which leaves", "length_ang": 1.757, "bond_order": 0.55, "charge": -1.01, "hydrogen_bonds_accepted": 1}, {"atoms": "Si3–O2", "group": "O(Si)", "length_ang": 1.689, "bond_order": 0.64, "charge": -1.0, "hydrogen_bonds_accepted": 1, "angle_from_the_leaving_atom": 93}, {"atoms": "Si3–O4", "group": "O(Si)", "length_ang": 1.669, "bond_order": 0.68, "charge": -1.0, "hydrogen_bonds_accepted": 0, "angle_from_the_leaving_atom": 93}, {"atoms": "Si3–F8", "group": "F", "length_ang": 1.809, "bond_order": 0.41, "charge": -0.62, "hydrogen_bonds_accepted": 1, "angle_from_the_leaving_atom": 177}, {"atoms": "Si3–H16", "group": "H", "length_ang": 1.476, "bond_order": 0.82, "charge": -0.23, "angle_from_the_leaving_atom": 91}]}, {"point": "saddle 1", "what": "Between the two ends of its descents, H23 moves from O10 to O2 and H24 moves from F9 to O10.", "unstable_mode_per_cm": "484i", "that_mode_mostly_changes": ["O10–H23", "O2–H23"], "free_energy_at_25_C_kJ_per_mol": {"ωB97M-V": 61.3, "PBE0-D3(BJ)": 63.3, "r²SCAN-D4": 48.7, "LC-ωPBE-D3(BJ)": 65.2, "ωB97M-V in C-PCM": 64.5}, "energy_without_thermal_terms_by_ωB97M-V_kJ_per_mol": -18.6, "centre": "Si3", "centre's_charge": 1.66, "centre's_neighbours": [{"atoms": "Si3–O6", "group": "O(Si), which leaves", "length_ang": 1.671, "bond_order": 0.67, "charge": -1.0, "hydrogen_bonds_accepted": 1}, {"atoms": "Si3–O2", "group": "OH(Si)", "length_ang": 1.869, "bond_order": 0.42, "charge": -0.9, "hydrogen_bonds_accepted": 0, "angle_from_the_leaving_atom": 90}, {"atoms": "Si3–O4", "group": "O(Si)", "length_ang": 1.662, "bond_order": 0.68, "charge": -1.01, "hydrogen_bonds_accepted": 0, "angle_from_the_leaving_atom": 116}, {"atoms": "Si3–F8", "group": "F", "length_ang": 1.729, "bond_order": 0.48, "charge": -0.64, "hydrogen_bonds_accepted": 0, "angle_from_the_leaving_atom": 93}, {"atoms": "Si3–H16", "group": "H", "length_ang": 1.472, "bond_order": 0.82, "charge": -0.23, "angle_from_the_leaving_atom": 120}], "other_changing_bonds": [{"atoms": "O2–H23", "length_ang": 1.17, "bond_order": 0.45}, {"atoms": "F9–H24", "length_ang": 1.397, "bond_order": 0.22}, {"atoms": "O10–H23", "length_ang": 1.246, "bond_order": 0.38}, {"atoms": "O10–H24", "length_ang": 1.045, "bond_order": 0.62}]}, {"point": "intermediate 2", "what": "an adduct", "molecules": "Si₄H₁₁O₃F + F⁻ + 3 H₂O", "free_energy_at_25_C_kJ_per_mol": {"ωB97M-V": 47.4, "PBE0-D3(BJ)": 54.7, "r²SCAN-D4": 40.7, "LC-ωPBE-D3(BJ)": 54.7, "ωB97M-V in C-PCM": 49.6}, "energy_without_thermal_terms_by_ωB97M-V_kJ_per_mol": -35.0, "note": "It's the same molecule as intermediate 3, but for its conformer and any protons away from the centre, with a like group named as the one that leaves. So no saddle need be crossed between them.", "centre": "Si3", "centre's_charge": 1.67, "centre's_neighbours": [{"atoms": "Si3–O6", "group": "O(Si), which leaves", "length_ang": 1.668, "bond_order": 0.68, "charge": -1.0, "hydrogen_bonds_accepted": 1}, {"atoms": "Si3–O2", "group": "OH(Si)", "length_ang": 1.887, "bond_order": 0.4, "charge": -0.89, "hydrogen_bonds_accepted": 0, "angle_from_the_leaving_atom": 89}, {"atoms": "Si3–O4", "group": "O(Si)", "length_ang": 1.66, "bond_order": 0.68, "charge": -1.01, "hydrogen_bonds_accepted": 0, "angle_from_the_leaving_atom": 117}, {"atoms": "Si3–F8", "group": "F", "length_ang": 1.723, "bond_order": 0.48, "charge": -0.63, "hydrogen_bonds_accepted": 0, "angle_from_the_leaving_atom": 93}, {"atoms": "Si3–H16", "group": "H", "length_ang": 1.471, "bond_order": 0.83, "charge": -0.22, "angle_from_the_leaving_atom": 119}]}, {"point": "intermediate 3", "what": "an adduct", "molecules": "Si₄H₁₁O₃F + F⁻ + 3 H₂O", "free_energy_at_25_C_kJ_per_mol": {"ωB97M-V": 52.8, "PBE0-D3(BJ)": 58.0, "r²SCAN-D4": 46.3, "LC-ωPBE-D3(BJ)": 59.8, "ωB97M-V in C-PCM": 53.4}, "energy_without_thermal_terms_by_ωB97M-V_kJ_per_mol": -34.0, "note": "It's the same molecule as intermediate 2, but for its conformer and any protons away from the centre, with a like group named as the one that leaves. So no saddle need be crossed between them.", "centre": "Si3", "centre's_charge": 1.66, "centre's_neighbours": [{"atoms": "Si3–O6", "group": "OH(Si), which leaves", "length_ang": 1.949, "bond_order": 0.36, "charge": -0.89, "hydrogen_bonds_accepted": 0}, {"atoms": "Si3–O2", "group": "O(Si)", "length_ang": 1.662, "bond_order": 0.68, "charge": -1.0, "hydrogen_bonds_accepted": 1, "angle_from_the_leaving_atom": 90}, {"atoms": "Si3–O4", "group": "O(Si)", "length_ang": 1.657, "bond_order": 0.69, "charge": -1.0, "hydrogen_bonds_accepted": 0, "angle_from_the_leaving_atom": 85}, {"atoms": "Si3–F9", "group": "F", "length_ang": 1.7, "bond_order": 0.51, "charge": -0.64, "hydrogen_bonds_accepted": 0, "angle_from_the_leaving_atom": 176}, {"atoms": "Si3–H16", "group": "H", "length_ang": 1.467, "bond_order": 0.84, "charge": -0.21, "angle_from_the_leaving_atom": 85}]}, {"point": "saddle 2", "what": "Between the two ends of its descents, Si3–O6 breaks.", "unstable_mode_per_cm": "69i", "that_mode_mostly_changes": ["Si3–O6"], "free_energy_at_25_C_kJ_per_mol": {"ωB97M-V": 56.4, "PBE0-D3(BJ)": 61.9, "r²SCAN-D4": 51.6, "LC-ωPBE-D3(BJ)": 63.9, "ωB97M-V in C-PCM": 56.5}, "energy_without_thermal_terms_by_ωB97M-V_kJ_per_mol": -29.9, "centre": "Si3", "centre's_charge": 1.68, "centre's_neighbours": [{"atoms": "Si3–O6", "group": "OH(Si), which leaves", "length_ang": 2.202, "bond_order": 0.23, "charge": -0.89, "hydrogen_bonds_accepted": 0}, {"atoms": "Si3–O2", "group": "O(Si)", "length_ang": 1.637, "bond_order": 0.71, "charge": -1.01, "hydrogen_bonds_accepted": 0, "angle_from_the_leaving_atom": 82}, {"atoms": "Si3–O4", "group": "O(Si)", "length_ang": 1.643, "bond_order": 0.71, "charge": -1.01, "hydrogen_bonds_accepted": 0, "angle_from_the_leaving_atom": 85}, {"atoms": "Si3–F8", "group": "F", "length_ang": 1.665, "bond_order": 0.55, "charge": -0.62, "hydrogen_bonds_accepted": 0, "angle_from_the_leaving_atom": 177}, {"atoms": "Si3–H16", "group": "H", "length_ang": 1.458, "bond_order": 0.84, "charge": -0.2, "angle_from_the_leaving_atom": 80}]}, {"point": "the products' complex", "molecules": "Si₃H₇O₂F₂⁻ + SiH₄O + 3 H₂O", "free_energy_at_25_C_kJ_per_mol": {"ωB97M-V": 19.0, "PBE0-D3(BJ)": 29.8, "r²SCAN-D4": 17.0, "LC-ωPBE-D3(BJ)": 32.1, "ωB97M-V in C-PCM": 21.4}, "energy_without_thermal_terms_by_ωB97M-V_kJ_per_mol": -71.8, "centre": "Si3", "centre's_charge": 1.68, "centre's_neighbours": [{"atoms": "Si3–O6", "group": "OH(Si), which leaves", "length_ang": 3.695, "bond_order": 0, "charge": -0.9, "hydrogen_bonds_accepted": 1}, {"atoms": "Si3–O2", "group": "O(Si)", "length_ang": 1.665, "bond_order": 0.69, "charge": -1.01, "hydrogen_bonds_accepted": 0}, {"atoms": "Si3–O4", "group": "O(Si)", "length_ang": 1.677, "bond_order": 0.66, "charge": -1.0, "hydrogen_bonds_accepted": 1}, {"atoms": "Si3–F8", "group": "F", "length_ang": 1.738, "bond_order": 0.47, "charge": -0.64, "hydrogen_bonds_accepted": 0}, {"atoms": "Si3–F9", "group": "F", "length_ang": 1.771, "bond_order": 0.42, "charge": -0.6, "hydrogen_bonds_accepted": 2}, {"atoms": "Si3–H16", "group": "H", "length_ang": 1.474, "bond_order": 0.83, "charge": -0.23}]}], "barrier": {"at_25_C_kJ_per_mol": {"ωB97M-V": 61.3, "PBE0-D3(BJ)": 63.3, "r²SCAN-D4": 51.6, "LC-ωPBE-D3(BJ)": 65.2, "ωB97M-V in C-PCM": 64.5}, "range_over_the_methods_kJ_per_mol": 13.6, "that_range_as_percent_of_ωB97M-V's_barrier": 22, "by_ωB97M-V_it_runs": "from the separate reactants to saddle 1", "its_parts_by_ωB97M-V_kJ_per_mol": {"energy_in_a_vacuum": -41.3, "the_continuum": 22.7, "zero_point_energy": 9.0, "thermal_enthalpy": -9.1, "minus_T_times_entropy": 80.0}, "the_same_rise_by_the_structures'_B3LYP-D4_kJ_per_mol": 73.0}, "rates": [{"celsius": 25, "barrier_by_ωB97M-V_kJ_per_mol": 61.3, "log10_of_the_rate_per_second_with_1_mol_per_L_of_etchant": {"ωB97M-V": 2.0, "PBE0-D3(BJ)": 1.7, "r²SCAN-D4": 3.7, "LC-ωPBE-D3(BJ)": 1.4, "ωB97M-V in C-PCM": 1.5}, "log10_of_the_dilute_rate_constant_from_the_separate_reactants_by_ωB97M-V_L_per_mol_s": 2.0}, {"celsius": 80, "barrier_by_ωB97M-V_kJ_per_mol": 74.6, "log10_of_the_rate_per_second_with_1_mol_per_L_of_etchant": {"ωB97M-V": 1.8, "PBE0-D3(BJ)": 1.5, "r²SCAN-D4": 3.3, "LC-ωPBE-D3(BJ)": 1.3, "ωB97M-V in C-PCM": 1.4}}], "another_path": {"mechanism": "associative: the centre takes a new group, and the bond breaks afterwards", "points": ["the reactants' complex", "held point 1", "intermediate 1", {"point": "saddle 3", "what": "Between the two ends of its descents, H23 moves from F9 to O12 and H29 moves from O12 to O6.", "unstable_mode_per_cm": "485i", "that_mode_mostly_changes": ["O12–H29", "O6–H29"], "free_energy_at_25_C_kJ_per_mol": {"ωB97M-V": 62.9, "PBE0-D3(BJ)": 64.7, "r²SCAN-D4": 50.2, "LC-ωPBE-D3(BJ)": 66.0, "ωB97M-V in C-PCM": 66.7}, "energy_without_thermal_terms_by_ωB97M-V_kJ_per_mol": -18.2, "centre": "Si3", "centre's_charge": 1.66, "centre's_neighbours": [{"atoms": "Si3–O6", "group": "OH(Si), which leaves", "length_ang": 1.87, "bond_order": 0.42, "charge": -0.9, "hydrogen_bonds_accepted": 0}, {"atoms": "Si3–O2", "group": "O(Si)", "length_ang": 1.662, "bond_order": 0.68, "charge": -1.01, "hydrogen_bonds_accepted": 0, "angle_from_the_leaving_atom": 87}, {"atoms": "Si3–O4", "group": "O(Si)", "length_ang": 1.671, "bond_order": 0.67, "charge": -1.0, "hydrogen_bonds_accepted": 1, "angle_from_the_leaving_atom": 90}, {"atoms": "Si3–F8", "group": "F", "length_ang": 1.728, "bond_order": 0.48, "charge": -0.63, "hydrogen_bonds_accepted": 0, "angle_from_the_leaving_atom": 177}, {"atoms": "Si3–H16", "group": "H", "length_ang": 1.472, "bond_order": 0.83, "charge": -0.22, "angle_from_the_leaving_atom": 87}], "other_changing_bonds": [{"atoms": "O6–H29", "length_ang": 1.169, "bond_order": 0.45}, {"atoms": "F9–H23", "length_ang": 1.399, "bond_order": 0.22}, {"atoms": "O12–H23", "length_ang": 1.044, "bond_order": 0.62}, {"atoms": "O12–H29", "length_ang": 1.247, "bond_order": 0.38}]}, "intermediate 3", "saddle 2", "the products' complex"], "barrier_at_25_C_kJ_per_mol": {"ωB97M-V": 62.9, "PBE0-D3(BJ)": 64.7, "r²SCAN-D4": 51.6, "LC-ωPBE-D3(BJ)": 66.0, "ωB97M-V in C-PCM": 66.7}}, "a_third_path": {"mechanism": "associative: the centre takes a new group, and the bond breaks afterwards", "points": ["the reactants' complex", "held point 1", "intermediate 1", {"point": "saddle 4", "what": "Between the two ends of its descents, Si3–O6 breaks and H23 moves from F9 to O6.", "unstable_mode_per_cm": "87i", "that_mode_mostly_changes": ["Si3–O6"], "free_energy_at_25_C_kJ_per_mol": {"ωB97M-V": 64.4, "PBE0-D3(BJ)": 68.7, "r²SCAN-D4": 60.1, "LC-ωPBE-D3(BJ)": 71.7, "ωB97M-V in C-PCM": 61.7}, "energy_without_thermal_terms_by_ωB97M-V_kJ_per_mol": -18.1, "centre": "Si3", "centre's_charge": 1.69, "centre's_neighbours": [{"atoms": "Si3–O6", "group": "OH(Si), which leaves", "length_ang": 2.359, "bond_order": 0.17, "charge": -0.91, "hydrogen_bonds_accepted": 0}, {"atoms": "Si3–O2", "group": "O(Si)", "length_ang": 1.625, "bond_order": 0.73, "charge": -1.0, "hydrogen_bonds_accepted": 0, "angle_from_the_leaving_atom": 82}, {"atoms": "Si3–O4", "group": "O(Si)", "length_ang": 1.638, "bond_order": 0.72, "charge": -1.0, "hydrogen_bonds_accepted": 1, "angle_from_the_leaving_atom": 82}, {"atoms": "Si3–F8", "group": "F", "length_ang": 1.655, "bond_order": 0.56, "charge": -0.6, "hydrogen_bonds_accepted": 1, "angle_from_the_leaving_atom": 176}, {"atoms": "Si3–H16", "group": "H", "length_ang": 1.456, "bond_order": 0.85, "charge": -0.19, "angle_from_the_leaving_atom": 77}], "other_changing_bonds": [{"atoms": "O6–H23", "length_ang": 1.061, "bond_order": 0.59}, {"atoms": "F9–H23", "length_ang": 1.347, "bond_order": 0.24}]}, "the products' complex"], "barrier_at_25_C_kJ_per_mol": {"ωB97M-V": 64.4, "PBE0-D3(BJ)": 68.7, "r²SCAN-D4": 60.1, "LC-ωPBE-D3(BJ)": 71.7, "ωB97M-V in C-PCM": 61.7}}, "net_reaction": {"about": "That bond's reaction with the neutral reagent, between separate molecules in the continuum with no explicit water, each at 1 mol/L but for water, which is pure. Against eight measured equilibria, ωB97M-V's net reactions are 28 kJ/mol (109%) too favourable for the four in which HF replaces a borate's OH, and 6 (47%) off on average for the rest. Against the NBS tables (Wagman et al., J. Phys. Chem. Ref. Data 11, Suppl. 2, 1982), ωB97M-V in SMD hydrates a lone HF 14 kJ/mol (43%) too weakly, and a water 4 kJ/mol (16%) too strongly, which by itself makes the side with HF too high.", "smiles": "F + [SiH3]O[SiH](O[SiH3])O[SiH3] >> F[SiH](O[SiH3])O[SiH3] + O[SiH3]", "free_energy_at_25_C_kJ_per_mol": {"ωB97M-V": -27.5, "PBE0-D3(BJ)": -24.4, "r²SCAN-D4": -30.1, "LC-ωPBE-D3(BJ)": -22.9, "CCSD(T)": -25.9, "ωB97M-V in C-PCM": -24.7}, "energy_without_thermal_terms_by_ωB97M-V_kJ_per_mol": -21.6}, "other_saddles_or_held_points": {"about": "These are the structures' own B3LYP-D4 energies, with no thermal terms, above the reactants' complex. None is on the paths above.", "list": [{"between": ["the reactants' complex", "an adduct"], "is_a_saddle": true, "energy_kJ_per_mol": 49.5, "changing_bonds_ang": ["Si–O 2.01", "F–H 1.18", "O–H 1.17"]}, {"between": ["intermediate 1", "a side reaction's product"], "is_a_saddle": true, "energy_kJ_per_mol": 52.0, "changing_bonds_ang": ["Si–F 2.05", "Si–F 2.37"]}, {"between": ["the reactants' complex", "intermediate 3"], "is_a_saddle": true, "energy_kJ_per_mol": 229.9, "changing_bonds_ang": ["Si–F 2.18", "F–H 1.04", "F–H 1.29"]}]}, "starts_in_the_search": 27955, "series": ["Si(OSiH₃)₂R–OSiH₃, in which what changes is the group R on the centre", "Si–OSiH₃, with OSiH₃ or H on the centre, in which what changes is the number of H groups on the centre", "SiH(OSiH₃)₂–OSiH₃ with each etchant"], "structures_ang": {"the separate cluster": ["Si 1.276 -0.475 -2.249", "O 0.045 0.480 -1.705", "Si -1.075 0.769 -0.561", "O -0.399 1.595 0.669", "Si 0.950 1.862 1.581", "O -1.669 -0.642 -0.009", "Si -1.509 -1.902 1.044", "H 1.302 -1.741 -1.478", "H 2.558 0.246 -2.074", "H 1.051 -0.760 -3.684", "H -2.163 1.560 -1.137", "H 2.108 1.162 0.973", "H 0.714 1.347 2.949", "H 1.207 3.319 1.628", "H -1.102 -3.111 0.291", "H -2.815 -2.134 1.702", "H -0.480 -1.574 2.061"], "the reactants' complex": ["Si 3.012 -0.842 -1.690", "O 1.813 -0.586 -0.572", "Si 1.386 0.346 0.701", "O 0.570 1.638 0.183", "Si 0.261 3.254 0.101", "O 0.376 -0.535 1.635", "Si 0.264 -2.022 2.366", "F -1.575 0.755 -2.557", "F -2.567 1.893 -0.843", "O -2.394 0.501 1.432", "O -0.731 -1.629 -1.720", "O -2.729 -2.030 0.205", "H 4.312 -0.417 -1.120", "H 2.712 -0.058 -2.910", "H 3.031 -2.287 -2.004", "H 2.583 0.740 1.456", "H -0.076 3.609 -1.294", "H -0.848 3.600 1.016", "H 1.482 3.990 0.514", "H 0.280 -3.087 1.339", "H -1.002 -2.044 3.126", "H 1.416 -2.197 3.283", "H -2.069 1.331 -1.700", "H -1.445 0.336 1.567", "H -2.439 1.051 0.613", "H 0.117 -1.452 -1.279", "H -1.019 -0.746 -2.059", "H -2.704 -1.170 0.679", "H -2.015 -1.942 -0.466"], "held point 1": ["Si -1.202 2.268 0.328", "O -0.728 0.686 0.315", "Si 0.323 -0.219 -0.632", "O -0.050 -0.280 -2.253", "Si 0.241 0.610 -3.605", "O -0.476 -1.731 -0.282", "Si -1.837 -2.383 -0.927", "F 1.253 1.314 -0.969", "F 2.816 2.156 0.678", "O 1.886 1.232 3.265", "O -0.409 -0.342 2.966", "O 0.397 -2.855 2.045", "H -1.529 2.731 -1.041", "H -2.417 2.341 1.174", "H -0.159 3.144 0.911", "H 1.588 -0.709 -0.054", "H -0.308 1.983 -3.487", "H -0.438 -0.080 -4.728", "H 1.693 0.688 -3.900", "H -2.344 -3.408 0.020", "H -1.566 -3.048 -2.228", "H -2.896 -1.362 -1.135", "H 1.362 -2.944 2.010", "H 1.087 0.668 3.141", "H 2.149 1.505 2.369", "H -0.671 -0.019 2.081", "H 2.196 1.828 -0.004", "H 0.140 -2.516 1.152", "H -0.101 -1.260 2.790"], "intermediate 1": ["Si 2.484 0.176 -0.648", "O 0.967 -0.311 -0.201", "Si -0.540 0.444 -0.314", "O -1.033 0.849 -1.856", "Si -0.871 2.153 -2.845", "O -1.400 -1.088 -0.357", "Si -1.695 -2.076 -1.634", "F 0.299 2.042 -0.199", "F 1.463 0.130 3.650", "O 1.114 2.616 2.380", "O 0.937 -1.712 2.202", "O -1.720 -2.184 2.101", "H 2.465 0.806 -1.989", "H 3.076 1.112 0.336", "H 3.318 -1.049 -0.697", "H -1.253 0.835 0.918", "H 0.547 2.423 -3.184", "H -1.472 3.371 -2.245", "H -1.603 1.832 -4.095", "H -2.033 -3.420 -1.098", "H -0.510 -2.209 -2.523", "H -2.843 -1.605 -2.451", "H -1.720 -1.760 1.204", "H 0.837 2.427 1.461", "H 1.228 1.737 2.791", "H 0.992 -1.337 1.293", "H 1.227 -0.668 3.035", "H -2.236 -1.586 2.664", "H -0.026 -1.947 2.301"], "saddle 1": ["Si 1.987 -1.789 0.338", "O 0.879 -0.689 0.937", "Si -0.979 -0.810 0.765", "O -0.734 -2.380 0.278", "Si -1.642 -3.597 -0.358", "O -0.940 0.353 -0.435", "Si -2.154 1.082 -1.295", "F -2.697 -0.966 0.664", "F 2.139 2.955 0.265", "O 1.617 1.340 2.018", "O -0.195 4.141 -0.051", "O 1.556 1.170 -1.635", "H 3.311 -1.150 0.531", "H 1.774 -2.053 -1.100", "H 1.952 -3.054 1.104", "H -1.078 -0.396 2.174", "H -2.637 -4.091 0.624", "H -2.343 -3.150 -1.586", "H -0.709 -4.696 -0.701", "H -3.102 1.787 -0.400", "H -1.502 2.071 -2.184", "H -2.888 0.098 -2.126", "H 1.263 0.284 1.460", "H 1.876 2.046 1.292", "H 2.407 1.173 2.555", "H 0.690 3.705 0.049", "H -0.442 3.982 -0.974", "H 1.837 1.848 -0.975", "H 0.753 0.787 -1.233"], "intermediate 2": ["Si 1.580 1.730 1.077", "O 1.211 0.524 -0.027", "Si -0.073 0.642 -1.405", "O -0.191 2.247 -0.996", "Si -1.146 3.529 -1.395", "O -1.046 -0.420 -0.564", "Si -2.465 -1.174 -0.967", "F -1.201 0.795 -2.698", "F 2.320 -1.554 0.079", "O -0.667 -0.889 2.258", "O 1.853 -2.092 2.650", "O 0.500 -3.489 -0.454", "H 2.251 2.869 0.413", "H 0.380 2.187 1.805", "H 2.526 1.101 2.029", "H 0.954 0.114 -2.316", "H -2.578 3.210 -1.178", "H -0.938 3.928 -2.807", "H -0.753 4.649 -0.507", "H -2.767 -2.116 0.135", "H -2.331 -1.931 -2.234", "H -3.572 -0.196 -1.085", "H -0.679 -0.704 1.299", "H 2.121 -1.957 1.710", "H 0.200 -1.320 2.421", "H 1.749 -0.458 0.028", "H 1.761 -3.051 2.748", "H 1.150 -2.772 -0.275", "H -0.151 -3.404 0.259"], "intermediate 3": ["Si 1.428 -0.180 -1.840", "O 1.208 -0.050 -0.209", "Si 0.271 0.852 0.826", "O -0.152 2.360 0.283", "Si 0.487 3.878 0.269", "O -1.325 0.263 -0.126", "Si -2.294 1.220 -1.095", "F -1.741 -2.053 0.143", "F 1.594 1.410 1.737", "O -0.477 -2.734 2.398", "O 0.239 -3.538 -0.996", "O 1.979 -2.530 1.090", "H 1.820 1.140 -2.391", "H 0.196 -0.635 -2.525", "H 2.516 -1.159 -2.060", "H -0.328 0.195 1.992", "H 0.559 4.434 1.641", "H 1.842 3.873 -0.332", "H -0.414 4.717 -0.555", "H -2.973 2.271 -0.307", "H -1.514 1.821 -2.198", "H -3.312 0.303 -1.664", "H -1.540 -0.815 -0.019", "H -0.577 -1.986 3.007", "H -1.003 -2.478 1.601", "H 0.960 -3.314 -0.373", "H -0.517 -3.011 -0.655", "H 1.893 -1.639 0.702", "H 1.174 -2.615 1.653"], "saddle 2": ["Si -0.091 3.729 1.017", "O -0.054 2.105 0.743", "Si 0.585 0.971 -0.250", "O -0.296 0.623 -1.593", "Si -1.907 0.512 -1.963", "O -0.883 -0.300 0.787", "Si -1.728 0.174 2.135", "F 1.751 1.904 -0.987", "F -0.537 -2.636 0.211", "O 0.754 -2.257 -2.051", "O 3.269 -2.257 -0.931", "O 1.825 -3.092 1.400", "H 1.260 4.224 1.375", "H -0.573 4.440 -0.191", "H -1.023 3.964 2.142", "H 1.478 -0.047 0.290", "H -2.381 -0.882 -1.821", "H -2.704 1.413 -1.100", "H -2.048 0.930 -3.378", "H -0.818 0.638 3.209", "H -2.683 1.251 1.792", "H -2.482 -1.008 2.624", "H -0.767 -1.316 0.564", "H 0.542 -1.337 -2.277", "H 0.225 -2.434 -1.227", "H 2.397 -2.214 -1.397", "H 3.531 -1.331 -0.815", "H 2.428 -2.815 0.678", "H 0.929 -2.953 1.011"], "the products' complex": ["Si 2.624 -1.199 2.247", "O 1.368 -0.235 1.797", "Si -0.288 -0.405 1.746", "O -0.909 -0.964 0.293", "Si -0.923 -2.484 -0.365", "O 0.957 1.572 -1.116", "Si 2.205 0.519 -1.411", "F -0.208 -2.018 2.388", "F -0.406 1.255 1.140", "O -2.866 2.564 0.794", "O -2.797 0.585 -1.181", "O -1.080 1.872 -2.959", "H 2.734 -2.388 1.368", "H 3.861 -0.393 2.119", "H 2.489 -1.644 3.656", "H -1.167 -0.002 2.858", "H -1.937 -3.342 0.293", "H -1.290 -2.316 -1.792", "H 0.407 -3.127 -0.279", "H 2.647 0.820 -2.792", "H 3.331 0.732 -0.471", "H 1.764 -0.893 -1.328", "H -1.990 2.288 1.121", "H -2.253 1.039 -1.866", "H -3.006 1.928 0.055", "H 0.467 1.495 -0.262", "H -2.140 0.086 -0.652", "H -1.283 2.814 -3.058", "H -0.313 1.840 -2.341"], "saddle 3": ["Si 0.634 1.270 3.631", "O -0.133 0.934 2.214", "Si -0.257 -0.361 1.179", "O 1.005 -0.527 0.097", "Si 2.452 -1.325 0.219", "O -1.135 0.793 -0.001", "Si -0.960 2.457 -0.025", "F 0.470 -1.440 2.316", "F -1.036 -1.051 -3.407", "O 0.880 0.597 -2.547", "O 0.020 -3.127 -2.156", "O -2.538 -0.303 -1.635", "H 2.088 0.994 3.530", "H 0.430 2.713 3.900", "H 0.062 0.482 4.749", "H -1.434 -1.240 1.077", "H 3.256 -0.795 1.346", "H 3.175 -1.075 -1.049", "H 2.259 -2.784 0.388", "H -1.544 2.901 -1.314", "H -1.706 3.094 1.082", "H 0.468 2.834 0.032", "H -1.934 -0.616 -2.426", "H 0.185 0.014 -2.938", "H 0.906 0.313 -1.613", "H -0.226 -3.005 -1.228", "H -0.379 -2.349 -2.625", "H -3.188 0.320 -1.997", "H -1.820 0.283 -0.800"], "saddle 4": ["Si -0.283 2.995 2.267", "O 0.172 1.535 1.656", "Si 0.731 0.702 0.378", "O -0.259 0.679 -0.927", "Si -1.870 0.390 -1.221", "O -0.820 -0.891 1.168", "Si -1.589 -0.743 2.618", "F 1.889 1.736 -0.196", "F -0.245 -3.041 0.250", "O 1.377 -0.543 -3.044", "O 3.789 0.388 -2.019", "O 0.857 -3.042 -2.072", "H 0.832 3.966 2.146", "H -1.463 3.501 1.527", "H -0.626 2.797 3.692", "H 1.565 -0.462 0.642", "H -2.716 0.939 -0.140", "H -2.170 1.107 -2.484", "H -2.128 -1.051 -1.421", "H -2.435 -1.944 2.847", "H -0.628 -0.628 3.745", "H -2.454 0.459 2.604", "H -0.582 -1.849 0.778", "H 0.805 0.036 -2.510", "H 1.184 -1.452 -2.698", "H 2.976 0.004 -2.426", "H 3.433 0.971 -1.329", "H 0.411 -3.042 -1.172", "H 0.248 -3.518 -2.656"]}, "run_times": ["search by a learned potential (OrbMol-v2) plus a model of solvation, 3 runs (29 atoms): 580 to 1,108 s each on 32 vCPUs (AMD EPYC).", "convergence of saddles, with the descents to their ends, by B3LYP-D4 in C-PCM water, in PySCF, 21 runs (29 atoms): 128 to 2,058 s each on 16 vCPUs (AMD EPYC, Intel Xeon).", "relaxation of the lowest candidates by B3LYP-D4 in C-PCM water, in PySCF, 8 runs (29 atoms): 55 to 822 s each on 16 vCPUs (AMD EPYC, Intel Xeon).", "vibrations by B3LYP-D4 in C-PCM water, in PySCF, 11 runs (29 atoms): 499 to 1,014 s each on 32 vCPUs (AMD EPYC, Intel Xeon).", "def2-TZVPD single points in PySCF, in four functionals in SMD water, and in ωB97M-V also in C-PCM and a vacuum, 12 runs (29 atoms): 441 to 872 s each on 8 vCPUs (AMD EPYC, Intel Xeon).", "search by a learned potential (OrbMol-v2) plus a model of solvation, 5 runs (12 to 29 atoms): 126 to 1,205 s each on 16 vCPUs (AMD EPYC).", "relaxed scan of a bond by B3LYP-D4 in C-PCM water, in PySCF (29 atoms): 335 s on 16 vCPUs (Intel Xeon).", "relaxation of the lowest candidates by B3LYP-D4 in C-PCM water, in PySCF (17 atoms): 175 s on 8 vCPUs (AMD EPYC).", "vibrations by B3LYP-D4 in C-PCM water, in PySCF, 2 runs (13 to 17 atoms): 113 to 191 s each on 16 vCPUs (AMD EPYC, Intel Xeon).", "relaxation of the lowest candidates by B3LYP-D4 in C-PCM water, in PySCF, 7 runs (2 to 13 atoms): 12 to 241 s each on 4 vCPUs (AMD EPYC, Intel Xeon).", "vibrations by B3LYP-D4 in C-PCM water, in PySCF, 5 runs (2 to 12 atoms): 7 to 189 s each on 4 vCPUs (AMD EPYC, Intel Xeon).", "def2-TZVPD single points in PySCF, in four functionals in SMD water, and in ωB97M-V also in C-PCM and a vacuum, 6 runs (2 to 17 atoms): 11 to 277 s each on 4 vCPUs (AMD EPYC, Intel Xeon).", "search by a learned potential (OrbMol-v2) plus a model of solvation, 2 runs (2 to 6 atoms): 11 to 18 s each on 4 vCPUs (AMD EPYC)."]}